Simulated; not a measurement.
{"property": "capture of carriers at a defect's level", "host": "β-Si₃N₄", "formula": "Si3N4", "space_group": "P6_3/m", "defect": "Ti on a site of Si next to a vacancy of N", "symbol": "Ti_Si–v_N", "level": "(+3/+2)", "lies_on": "site 1 of N's 2 kinds (3 Si at a mean 1.73 Å in the crystal)", "method": "Every value is calculated by DFT, and not measured, in our plane-wave PAW DFT code. Each is under its method's name: the screened hybrid HSE06; DD-r²SCAN, which is r²SCAN with a share of 1/ε∞ = 0.248 of unscreened exact exchange; the middle-range hybrid HISS; or plain r²SCAN, whose gap is too narrow. The cell has 168 sites, on r²SCAN's lattice, with one mean-value k-point and smooth cutoffs centred on 480 eV (HSE06 and HISS) and 510 eV (DD-r²SCAN and r²SCAN). Each charge's start came from a search of many sites, shapes and spins in r²SCAN and HSE06, on an earlier build. HSE06 relaxed those starts. To find two states that a downhill path joins, one charge's structure is then given the other charge and relaxed. Each method relaxed both states at those spins, and followed each along the line through the minima, with closed shells kept unpolarised. Lower electronic states were searched for at both minima's structures, and not at the other points. The points take a looser SCF tolerance than the default, which moved a test's energy by under 0.2 meV. Where the carrier leaves its orbital on the defect, the difference of the two curves is extended as a straight line. Levels have Kumagai and Oba's correction (Phys. Rev. B 89, 195205), and count from that method's own band edges. The ions beyond the cell are added, as a second vibration that a point charge displaces, to the relaxation energies, Huang–Rhys factors, light, barriers and cross-sections. Cross-sections follow Alkauskas, Yan and Van de Walle (Phys. Rev. B 90, 075202), on each method's anharmonic curves. All take HSE06's electron–phonon coupling with the bands within 26 meV of the edge, uncorrected for the cell's charge, and a point charge's Sommerfeld factor at HSE06's harmonic mean mass. That analysis is by our own code. There is no spin–orbit coupling, dispersion term, vibrational entropy or narrowing of the gap by vibrations.", "lab_check": {"result": "This kind missed most of the marks that were set before it was compared with measurements. Only its levels passed. The figures are HSE06's, mostly for Si, Ge and GaN, and no gate oxide or silicon nitride was checked.", "levels": "Passed in HSE06 and DD-r²SCAN, and missed in the other two. 55 of 57 were found, and missed by 0.13 eV on average (10% of the gap), and by up to 0.67. DD-r²SCAN's missed by 0.13, HISS's by 0.18 and r²SCAN's by 0.28. Differences within a host missed by 0.14 eV, which is 90% of their mean size, though those over 0.2 eV had the right sign in 93% of pairs. The only three in oxides (Ga₂O₃ and ZnO) were all about 0.4 eV too shallow (34 to 71% of their depth). HSE06's gaps of GaN and AlN are 8% too narrow, and the other hybrids' 5 to 16% too wide. Oxides' gaps may be further off.", "relaxation_energies": "Missed. 20 were too large by 0.17 eV on average (53% of the measured mean), as an offset and not a factor, and the other hybrids' were larger still. In GaN about 0.07 eV of that comes from how the measured ones are defined. Changes within a host were good to 28%, and those over 0.1 eV had the right sign in 96% of pairs. Ten phonon energies were 37% too low, largely as they leave out the ions beyond the cell.", "light": "Missed. All 16 energies were too low, by 0.45 eV on average (17%; DD-r²SCAN's missed by 12% and HISS's by 11%) and by up to 1.3 in ZnO, though changes over 0.2 eV within a host all had the right sign. Ten widths in GaN were within 11% on average, but their order was unreliable.", "cross_sections": "Missed badly. 30 of 44 got a value. The 16 that release under three times their relaxation energy were off by a median factor of 10, and by up to 10⁵. The other 14 were off by a median factor of about 6,000, and by up to 10¹⁰ or more, nearly all too low, as were all 7 at attractive centres.", "barriers": "Missed. The cross-sections' own had a value for only 11, which missed by 0.02 eV on average, or as much as their size. Of the 16 classical barriers on the curves, 8 were under 0.1 eV, and the rest were 0.12 to 2.3 eV. So a high barrier or a small cross-section here doesn't show that the real capture is slow."}, "known_error": "A random sample, of 69 levels of 25 defects, was repeated in HSE06 in a cell about twice as large, at one k-point. In gaps over 2 eV the levels moved by 0.3% of the gap on average, the relaxation energies by 1.5% of their mean and the barriers by 5% of theirs. In narrower gaps those were 1.3%, 7% and 27%, the last mostly in a few cases. Cross-sections typically moved under twofold, but at worst by over 10⁵ (in Ge). By the later, fuller set of those repeats, about one in nine distances between the minima, and one in seven Huang–Rhys factors, moved by 10% or more. Searching 26 crossings in all coordinates changed their barriers by about 20% of their mean, and lowered 5 by over 0.1 eV. In a small cell, VASP's HSE06 repeated 172 sums of the two relaxation energies to 0.3% of their mean in the wider gaps, and to 0.5% in the narrower. In one more it ended in another electronic state, and was 55% higher. A barrier that rests on an extended curve is rough. Searching 61 defects again, with three times the random moves, found a lower state at 7 of their 183 stable charges (4%).", "definitions": "Q is the mass-weighted distance along the straight line from the higher charge's minimum (x = 0) to the lower's (x = 1). A charge's relaxation energy is its energy at the other's structure above its own minimum. Its phonon energy is from the cell's curvature along Q about that minimum, and its Huang–Rhys factor counts the phonons in its relaxation. A barrier on the curves is the least classical energy at which the two states meet, with the carrier at its band's edge. Tunnelling or a crossing off the line can make a real activation energy far lower, and a repulsive centre's field adds to it. Marcus's is (released − λ)²/4λ, for the mean relaxation energy λ, where the two are within twofold. A capture is inverted if it releases more than the final charge's relaxation energy. Light's energies are vertical ones, between the level and that band's edge. They're given where they lie in the gap and both charges keep the carrier on the defect, and don't show that it glows. A width is at half height, for a Gaussian. It takes one vibration along the line for all those in the cell, and so is narrower than they would give wherever soft and stiff ones both take part. A cross-section is for direct capture by many phonons alone, into one final structure, and is the coefficient over √(3kT/m), with the density-of-states mass. It leaves out capture through excited or hydrogen-like states, other vibrations, Auger capture and light, so a real one can be far larger. The carrier is taken to be in its band, though many oxides trap holes by themselves. A host's atom between the sites, with an empty site beside it, has sometimes just swung aside by about 1 Å, with its bonds whole. A small v is a vacancy.", "notes_with_values_in_HSE06_unless_they_name_another_method": ["Some of these results are doubtful; see the notes after them."], "band_gap_eV": {"HSE06": 5.77, "DD-r²SCAN": 6.95, "HISS": 6.62, "r²SCAN": 4.99}, "level_above_valence_band_eV": {"HSE06": 1.32, "DD-r²SCAN": 1.65, "HISS": 1.45, "r²SCAN": 0.9}, "distance_between_the_minima_u½Å": {"HSE06": 1.3, "DD-r²SCAN": 1.29, "HISS": 1.18, "r²SCAN": 1.6}, "longest_move_of_an_atom_Å": {"HSE06": 0.13, "DD-r²SCAN": 0.13, "HISS": 0.11, "r²SCAN": 0.19}, "part_of_each_relaxation_energy_from_ions_beyond_the_cell_eV": 0.21, "states": [{"charge": 3, "net_spin_μB": 0, "structure_in_HSE06": "One Ti lies between the sites, with 4 N at 1.84 to 2.25 Å. A 4-fold site of Si is empty, 1.28 Å from the Ti. A 3-fold site of N is empty, 3.01 Å from the Ti. The two empty sites are 1.73 Å apart.", "relaxation_energy_eV": {"HSE06": 0.7, "DD-r²SCAN": 0.74, "HISS": 0.78, "r²SCAN": 0.66}, "phonon_energy_meV": {"HSE06": 50, "DD-r²SCAN": 52, "HISS": 59, "r²SCAN": 39}, "Huang_Rhys_factor": {"HSE06": 11.0, "DD-r²SCAN": 12.0, "HISS": 11.0, "r²SCAN": 13.0}}, {"charge": 2, "net_spin_μB": 1, "structure_in_HSE06": "One Ti lies between the sites, with 4 N at 1.89 to 2.36 Å. A 4-fold site of Si is empty, 1.15 Å from the Ti. A 3-fold site of N is empty, 2.88 Å from the Ti. The two empty sites are 1.73 Å apart.", "relaxation_energy_eV": {"HSE06": 0.7, "DD-r²SCAN": 0.73, "HISS": 0.78, "r²SCAN": 0.64}, "phonon_energy_meV": {"HSE06": 49, "DD-r²SCAN": 51, "HISS": 58, "r²SCAN": 38}, "Huang_Rhys_factor": {"HSE06": 12.0, "DD-r²SCAN": 12.0, "HISS": 11.0, "r²SCAN": 13.0}}], "electron_capture": {"reaction": "Ti_Si–v_N(+3) + e⁻ → Ti_Si–v_N(+2)", "centre": "attractive", "energy_released_eV": {"HSE06": 4.45, "DD-r²SCAN": 5.3, "HISS": 5.18, "r²SCAN": 4.09}, "barrier_rests_on_an_extended_curve_in": "HSE06 and r²SCAN", "barrier_on_the_curves_eV": {"HSE06": "over 2.5", "DD-r²SCAN": "over 2.5", "HISS": "over 2.5", "r²SCAN": "over 2.5"}, "Marcus's_barrier_eV": {"HSE06": "over 2.5", "DD-r²SCAN": "over 2.5", "HISS": "over 2.5", "r²SCAN": "over 2.5"}, "emitted_light_eV": {"HSE06": 3.75, "DD-r²SCAN": 4.57, "HISS": 4.4, "r²SCAN": 3.45}, "its_width_at_0_K_eV": {"HSE06": 0.53, "DD-r²SCAN": 0.55, "HISS": 0.58, "r²SCAN": 0.49}, "absorbed_light_that_frees_the_carrier_eV": {"HSE06": 5.15, "DD-r²SCAN": 6.03, "HISS": 5.95, "r²SCAN": 4.75}, "doubts_on_the_cross_section": "In HSE06 the capture releases over three times its relaxation energy, where one vibration gives far too little, and other routes usually take over. An attractive centre often captures much faster through its hydrogen-like states.", "direct_multiphonon_cross_section_at_300_K_cm²": {"HSE06": "under 1e-24", "DD-r²SCAN": "under 1e-24", "HISS": "under 1e-24", "r²SCAN": "under 1e-24"}, "in_HSE06": {"coupling_eV_per_u½Å": 0.019, "coupling_taken_at": "Ti_Si–v_N(+2)", "Sommerfeld_factor_at_300_K": 43.0}}, "hole_capture": {"reaction": "Ti_Si–v_N(+2) + h⁺ → Ti_Si–v_N(+3)", "centre": "repulsive", "energy_released_eV": {"HSE06": 1.32, "DD-r²SCAN": 1.65, "HISS": 1.45, "r²SCAN": 0.9}, "barrier_on_the_curves_eV": {"r²SCAN": 0.02}, "Marcus's_barrier_eV": {"HSE06": 0.14, "DD-r²SCAN": 0.29, "HISS": 0.15, "r²SCAN": 0.02}, "emitted_light_eV": {"HSE06": 0.61, "DD-r²SCAN": 0.92, "HISS": 0.67, "r²SCAN": 0.24}, "its_width_at_0_K_eV": {"DD-r²SCAN": 0.55}, "absorbed_light_that_frees_the_carrier_eV": {"HSE06": 2.01, "DD-r²SCAN": 2.38, "HISS": 2.22, "r²SCAN": 1.54}, "doubts_on_the_cross_section": "A point charge overstates the repulsion of so heavy or weakly screened a carrier.", "direct_multiphonon_cross_section_at_300_K_cm²": {"HSE06": 2.8e-24, "DD-r²SCAN": "under 1e-24", "HISS": 2e-24, "r²SCAN": 3.1e-23}, "in_HSE06": {"coupling_eV_per_u½Å": 0.0058, "coupling_taken_at": "Ti_Si–v_N(+3)", "Sommerfeld_factor_at_300_K": 2.1e-07, "coefficient_at_300_K_cm³_per_s": 3.3e-17, "cross_section_cm²": {"150 K": "under 1e-24", "450 K": 3.4e-23}, "its_activation_energy_near_300_K_eV": 0.17}}, "agreement_between_methods": {"the_level_lies": {"in the gap's lower half": "HSE06, DD-r²SCAN, HISS and r²SCAN"}, "the_lower_barrier_on_the_curves_is": {"the hole's": "HSE06, DD-r²SCAN, HISS and r²SCAN"}, "the_electron's_capture_is": {"inverted": "HSE06, DD-r²SCAN, HISS and r²SCAN"}, "the_hole's_capture_is": {"inverted": "HSE06, DD-r²SCAN, HISS and r²SCAN"}, "range_of_λ_among_the_hybrids_as_percent_of_its_mean": 10}, "atoms_in_HSE06": {"orbital_that_takes_the_carrier": "By Löwdin's projections at x = 0.5 and one k-point, which can make like atoms differ, it has 84% on Ti1 (mostly d), and 1% on the half of the atoms that is furthest from the defect.", "bonds_and_near_distances_that_change_most_Å_from_+3_to_+2": ["Si1–Ti1 4.686 → 4.551", "Si2–Ti1 4.688 → 4.566", "N4–Ti1 2.251 → 2.361", "N1–Ti1 1.842 → 1.898", "N3–Ti1 1.840 → 1.892", "N2–Ti1 1.840 → 1.891", "N3–Si3 1.728 → 1.687", "Si4–N2 1.728 → 1.687"], "shortest_distances_between_a_vacancy's_neighbours_Å": ["Si–Si 4.16 → 4.15 (3.00 in the perfect crystal)", "Si–Ti 4.69 → 4.55 (3.00 in the perfect crystal)", "Si–Ti 4.69 → 4.57 (3.00 in the perfect crystal)"], "columns": "atom | place at x = 0, in Å from the defect's middle | move to x = 1, in Å | moments at x = 0 and 1, in μB | Bader charges likewise", "nearest_atoms": ["Ti1 | -0.15 -1.42 0.00 | 0.00 0.13 0.00 | 0.00 0.85 | 2.12 1.81", "N1 | 1.63 -0.94 0.00 | 0.07 0.07 0.00 | 0.00 0.00 | -2.08 -2.21", "N2 | -0.90 -0.75 -1.54 | -0.05 0.02 -0.08 | 0.00 0.00 | -2.06 -2.18", "N3 | -0.90 -0.75 1.54 | -0.05 0.01 0.08 | 0.00 0.01 | -2.06 -2.19", "N4 | -2.08 -2.58 0.00 | -0.06 0.02 0.00 | 0.00 0.02 | -2.34 -2.37", "Si1 | -1.76 2.98 0.00 | 0.00 -0.01 0.00 | 0.00 0.00 | 3.09 3.09", "Si2 | 2.38 2.53 0.00 | -0.01 -0.01 0.00 | 0.00 0.00 | 3.09 3.09", "Si3 | -0.02 -0.15 2.90 | -0.01 -0.01 0.01 | 0.00 0.00 | 3.20 3.20", "Si4 | -0.02 -0.16 -2.90 | -0.01 -0.01 -0.01 | 0.00 0.00 | 3.20 3.20"]}, "curves_in_HSE06": {"columns": "x | Q in u½Å | the cell's energy in eV above its own minimum, of Ti_Si–v_N(+3) | of Ti_Si–v_N(+2). Brackets mark a point that the curve leaves out, as one charge's electrons are changing their state there or before it, and a dash one that wasn't obtained.", "points": ["-2.21 | -2.87 | 2.604 | (4.725)", "-1.63 | -2.12 | 1.404 | 3.426", "-1.08 | -1.40 | 0.604 | 2.132", "-0.53 | -0.68 | 0.143 | 1.151", "0.00 | 0.00 | 0.000 | 0.492", "0.25 | 0.32 | 0.032 | 0.276", "0.50 | 0.65 | 0.126 | 0.122", "0.75 | 0.97 | 0.281 | 0.030", "1.00 | 1.30 | 0.495 | 0.000", "1.54 | 1.99 | 1.147 | 0.138", "2.12 | 2.75 | 2.138 | 0.595", "2.73 | 3.53 | 3.448 | 1.392", "3.38 | 4.38 | 5.130 | 2.587"]}, "host_crystal": {"primitive_cell_Å": ["0.0000 0.0000 -2.9061", "3.8027 -6.5865 0.0000", "-7.6055 0.0000 0.0000"], "supercell_matrix": [[0, 2, 1], [0, 1, -1], [-4, -1, 0]], "nearest_image_Å": 13.2, "means_over_directions_in_r²SCAN": {"optical_permittivity": 4.02, "static_permittivity": 7.75, "mean_longitudinal_optical_phonon_meV": 130}, "masses_of_one_band_and_valley_in_HSE06": {"electron": {"density_of_states": 0.71, "harmonic_mean": 0.47}, "hole": {"density_of_states": 1.0, "harmonic_mean": 0.96}}}, "notes_on_the_results": {"notes_with_values_in_HSE06_unless_they_name_another_method": ["In Ti_Si–v_N(+3), Ti has left its site.", "This Ti_Si–v_N(+2) lies 0.69 eV above the lowest that was found at that charge, and so is metastable. The level between the two charges' lowest states is at 0.63 eV from the valence band's edge.", "In Ti_Si–v_N(+2), Ti has left its site.", "Ti_Si–v_N(+2) is never the lowest charge (a negative U), by at least 0.30 eV: +3 and +1 are equal at 0.33 eV from the valence band's edge."]}, "run_times": ["HSE06 relaxation and search for lower electronic states in our DFT code, 4 runs (167 atoms): 20 to 33 s each on one H100.", "HSE06 in our DFT code: both charges' relaxations, the points of both curves, and the searches for lower electronic states (167 atoms): 165 s on one H100.", "HSE06 relaxation of the perfect supercell, and band edges in the primitive cell, in our DFT code (168 atoms): 27 s on one H200.", "HSE06 electron–phonon couplings with the band edges in our DFT code (167 atoms): 127 s on one H100.", "DD-r²SCAN in our DFT code: both charges' relaxations, the points of both curves, and the searches for lower electronic states (167 atoms): 175 s on one H100.", "DD-r²SCAN relaxation of the perfect supercell, and band edges in the primitive cell, in our DFT code (168 atoms): 17 s on one H200.", "HISS in our DFT code: both charges' relaxations, the points of both curves, and the searches for lower electronic states (167 atoms): 209 s on one H100.", "HISS relaxation of the perfect supercell, and band edges in the primitive cell, in our DFT code (168 atoms): 37 s on one H200.", "r²SCAN in our DFT code: both charges' relaxations, the points of both curves, and the searches for lower electronic states (167 atoms): 600 s on 32 vCPUs (AMD EPYC 9755).", "r²SCAN relaxation of the perfect supercell, and band edges in the primitive cell, in our DFT code (168 atoms): 12 s on 32 vCPUs (AMD EPYC)."]}